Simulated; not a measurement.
{"what": "The least recoil energy that knocks Br off a surface, as in sputtering and in the ion step of plasma atomic layer etching", "surface": "a rearranged form of amorphous InGaZnO₄ with OH, then modified (OH replaced by Br: 1 in the cell, or 0.9 per nm²)", "kick": "It's given to the Br atom, along the outward normal.", "series": "Other records change the material, its ending, the modifier, its coverage, the kicked atoms or the angle.", "method": "Born–Oppenheimer molecular dynamics in plane-wave PAW DFT, with r²SCAN in VASP, a cutoff of 400 eV and no dipole correction. It has Γ alone, Gaussian smearing of 0.08 eV, whose free energy it follows, and the PAW files Br, Ga_d, H, In_d, O and Zn.", "search": "The kicked atoms are given one common velocity, and the rest start still, at 0 K. Velocity Verlet moves them on VASP's forces, with no thermostat and a time step that keeps each move under about 0.1 Å. As bonds stretch, the electrons are solved again from spin-polarised starts, and a lower state is taken. A trial near the threshold then goes back to about where that state became the lower. The energy that it still gains is added to the outward motion of the kicked atoms and their ligands. A trial ends once the leading atom has turned back, or has come clear, with whatever it carries, by 2.5 Å more than the covalent radii's sum and at least 4 Å, or by 0.8 Å less once it's over the whole slab and pulled by under 0.2 eV/Å. One that does neither in 1.6 ps or 700 steps, or that nears the slab's next image, counts as not leaving. One that is clear counts as leaving if it has energy to spare. That is its kinetic energy along the normal, less the binding that remains and the numerical drift of the total energy, of which a hot molecule, or one with atoms that weren't kicked, is charged only its rise's share. The binding comes from the slab and the fragment calculated apart, each neutral and as it stands. Kicks are tried until one that takes it off and one that doesn't lie within 6%. That assumes that a stronger kick never does less, which can fail where the atom runs into others or can take them with it. Where that seemed likely, a weaker kick was tried too.", "limits": "This is one site and one direction, and counts only the first flight. What leaves is taken to be neutral, and the electrons stay in their lowest state that was found. Their total spin is free to change, which a real flight may be too quick for, and would then cost more. There are no vibrations, which would spread the threshold, and no spin–orbit coupling, which would lower it for a heavy open-shell atom. It isn't the ion energy at which sputtering begins, since an ion passes on only part of its energy, and that has to be turned outwards.", "check_against_measurements": "Three thresholds in r²SCAN were checked against electron-beam damage. A threshold's largest part is the energy to free an atom, which was checked by 24 elements' cohesive energies, without zero-point or spin–orbit terms. In r²SCAN those are a mean of 0.36 eV (6%) off, and the differences between elements 0.51 eV (25%), of which 94% have the right sign. The three thresholds meet the marks that were set beforehand, and those differences miss theirs, of 20%. Neither check has a surface of this sort, so it's unchecked.", "slab": "Ga₁₂In₁₂Zn₁₂BrH₁₃O₅₄, over 116 Å². The slab was cut from a glass that the learned potential PET-MAD-S 1.6 quenched from the melt, and that r²SCAN+rVV10 relaxed to zero stress. Its lower part is held, and carries three split water molecules. That potential placed the water, and annealed the slab, and r²SCAN+rVV10 then chose among several forms. This is one patch of 1.2 nm² of one glass, whose sites differ from each other and from other patches'. All that, and any count in its name, describes the surface as it was first made. A further search with nothing added, on learned potentials and then in DFT, found a rearranged form, which is the start here. Its energy against the first, in eV a cell, is -0.44 in r²SCAN+rVV10, -0.20 in RPBE and -0.43 in rev-vdW-DF2. Back bonds broken: 3 Ga–O, 2 In–O and 1 Zn–O. New ones: 2 In–O, 1 Ga–O and 1 Zn–O. A real surface needn't have this form. The modified layer is the lowest, in r²SCAN+rVV10 in our DFT code, of those that learned potentials proposed after 4,836 trial structures. A plasma leaves a layer that is less ordered, and often thicker. Its lattice is r²SCAN+rVV10's, from our DFT code. Its free atoms were relaxed in r²SCAN in VASP, to a largest force of 0.04 eV/Å.", "threshold_in_r²SCAN": {"eV": 4.33, "between_eV": [4.29, 4.526], "found": "where the spare energy vanishes, by interpolation", "the_Br_leaves_just_above_it_as": "Br", "ratio_to_the_frozen_removal_energy": 1.12}, "doubts": ["Some of these results are doubtful; see the notes after them."], "the_kicked_atoms": {"about": "In r²SCAN, before the kick. Bonds are judged by distance, up to 1.25 times the covalent radii's sum, but none is counted between a compound's cations, and only one for an H on a non-metal. Bader's charges scatter by about 0.1 e between like atoms.", "kicked_mass_Da": 79.9, "depth_of_the_Br_under_the_highest_atom_Å": 0.0, "bonds_to_the_rest_Å": {"Br–In": [2.57]}, "Bader_charges_e": {"the_kicked_Br": -0.6, "mean_of_the_atoms_that_hold_it": {"In": 1.86}}, "the_slab's_gap_on_these_k_points_eV": 2.0}, "frozen_removal_energy": {"about": "The energy to take the kicked atoms far away with every atom frozen, theirs and the slab's, as single points on the r²SCAN structure. The slab and the free atoms are each neutral, and each the lowest that a few starting spins led to. The other methods start from r²SCAN's electronic states, and only rVV10 has long-range dispersion. Nothing relaxes, so it's more than a desorption energy.", "eV": {"r²SCAN": 3.87, "r²SCAN+rVV10": 4.0, "PBEsol": 3.74, "RPBE": 3.29, "HSE06": 3.8}, "the_methods": "agree that it costs energy", "spread_eV": 0.71, "spread_%_of_r²SCAN's": 18.4, "moments_in_r²SCAN_μB": {"free Br": 1, "the slab that is left": 1.0}}, "trials_in_r²SCAN": [{"kick_eV": 4.29, "outcome": "Br comes clear, but would fall back", "after_fs": 132, "steps_calculated": 88, "highest_rise_Å": 3.03, "kinetic_energy_along_the_normal_eV": 1.1, "binding_that_remains_eV": 1.12, "spare_eV": -0.04, "drift_of_the_total_energy_%_of_the_kick": 0.5}, {"kick_eV": 4.526, "outcome": "Br leaves", "after_fs": 124, "steps_calculated": 83, "highest_rise_Å": 3.03, "kinetic_energy_along_the_normal_eV": 1.35, "binding_that_remains_eV": 1.11, "spare_eV": 0.22, "drift_of_the_total_energy_%_of_the_kick": 0.5}, {"kick_eV": 5.724, "outcome": "Br leaves", "after_fs": 99, "steps_calculated": 66, "highest_rise_Å": 2.99, "kinetic_energy_along_the_normal_eV": 2.6, "binding_that_remains_eV": 1.07, "spare_eV": 1.51, "drift_of_the_total_energy_%_of_the_kick": 0.5}], "the_slowest_flight_that_left": {"about": "In r²SCAN, after the kick of 4.526 eV. The rise, the kinetic energy and the pull are along the normal, for the centre of mass of the kicked atoms with any ligands that hung on them, less any that have broken away. Their moment is that within the PAW spheres, which hold only part of it.", "columns": ["fs", "rise_Å", "kinetic_energy_eV", "the_cell's_potential_energy_eV", "pull_back_eV_per_Å", "moment_μB"], "rows": [[16.3, 0.53, 4.02, 0.48, 1.45, 0.0], [32.8, 1.02, 3.28, 1.17, 1.48, 0.0], [52.3, 1.53, 2.57, 1.84, 1.25, 0.0], [73.3, 2.02, 2.02, 2.35, 0.97, 0.0], [97.3, 2.52, 1.61, 2.73, 0.65, 0.0], [122.8, 3.01, 1.36, 2.96, 0.41, 0.0]], "hardest_pull_eV_per_Å": 1.56, "at_a_rise_of_Å": 0.71, "as_Br_comes_clear": {"angle_from_the_normal_deg": 15, "kinetic_energy_of_its_sideways_motion_eV": 0.1, "kinetic_energy_of_the_slab_eV": 0.13, "largest_move_of_an_atom_of_the_slab_Å": 0.8}}, "least_energy_of_a_particle_that_could_give_the_kick": {"about": "By the kinematics of one elastic head-on collision, from the r²SCAN threshold. They hold only for one direct hit from behind the atom, as by an electron that has crossed a thin foil, and aren't thresholds for a plasma's ions.", "an_ion_eV": {"He": 23.8, "Ne": 6.72, "Ar": 4.87, "Kr": 4.33, "Xe": 4.6}, "an_electron_keV": 139.0}, "tests_of_the_method": {"The frozen removal energy in r²SCAN on a shifted 2×2 mesh": {"eV": 4.02, "difference_eV": 0.14, "difference_%": 3.7}}, "structure": {"about": "In Å, with atoms counted from 0.", "cell": [[10.829, 0.0, 0.0], [0.318, 10.751, 0.0], [0.0, 0.0, 25.9]], "symbols": ["O", "O", "Zn", "Zn", "O", "In", "In", "O", "O", "O", "Zn", "O", "O", "In", "Ga", "Ga", "O", "O", "O", "O", "O", "Zn", "O", "In", "In", "O", "O", "O", "O", "In", "O", "In", "Zn", "O", "Ga", "Zn", "In", "O", "Zn", "O", "O", "H", "H", "O", "H", "H", "O", "H", "H", "In", "O", "O", "O", "O", "Ga", "O", "O", "Zn", "O", "O", "Ga", "O", "O", "O", "Ga", "Ga", "In", "Zn", "Zn", "In", "In", "Ga", "O", "O", "O", "Ga", "O", "O", "Zn", "Zn", "O", "O", "O", "O", "Ga", "Ga", "Ga", "O", "O", "O", "O", "O", "H", "O", "O", "O", "H", "H", "O", "H", "Br", "H", "H", "H"], "positions": [[8.868, 9.608, 3.05], [4.489, 2.702, 5.114], [3.717, 7.121, 3.902], [6.086, 3.032, 4.03], [6.423, 4.947, 3.963], [3.377, 4.463, 5.578], [2.622, 1.39, 5.402], [1.716, 3.176, 5.243], [3.888, 10.652, 4.162], [0.259, 7.92, 5.051], [0.766, 6.134, 4.088], [2.601, 5.678, 4.016], [10.501, 5.272, 5.447], [7.698, 0.346, 4.124], [4.83, 9.322, 5.173], [9.493, 8.29, 4.071], [5.386, 7.717, 4.442], [3.435, 8.628, 6.243], [8.09, 4.944, 6.619], [6.345, 10.305, 5.376], [8.415, 7.617, 5.45], [1.709, 9.127, 5.236], [9.246, 10.39, 5.787], [6.727, 6.307, 5.645], [10.23, 7.105, 6.838], [7.258, 2.042, 5.269], [2.184, 5.177, 7.183], [3.678, 0.929, 7.12], [9.913, 2.411, 6.734], [0.573, 3.853, 6.89], [4.987, 5.459, 6.582], [7.68, 9.351, 6.783], [4.381, 7.154, 7.381], [0.994, 0.127, 5.881], [10.218, 0.599, 6.681], [8.079, 2.971, 6.749], [5.629, 1.426, 6.6], [6.286, 7.765, 7.385], [2.419, 8.978, 7.968], [6.467, 2.804, 7.964], [10.09, 6.826, 2.95], [9.985, 6.903, 2.0], [9.552, 5.044, 5.396], [6.706, 1.677, 2.732], [6.159, 1.301, 2.038], [6.772, 5.285, 3.134], [2.513, 8.651, 3.381], [1.832, 8.44, 2.737], [3.297, 10.146, 3.561], [2.382, 5.447, 9.249], [0.558, 8.534, 7.806], [3.354, 7.423, 8.948], [10.409, 5.439, 8.217], [7.145, 5.696, 9.223], [10.277, 9.285, 9.108], [8.769, 8.268, 8.458], [6.63, 0.119, 8.019], [5.771, 4.602, 8.207], [2.838, 10.252, 9.319], [1.446, 2.235, 8.166], [2.884, 1.228, 8.768], [9.887, 0.314, 8.553], [3.465, 1.927, 10.396], [8.826, 3.02, 9.375], [8.79, 4.892, 8.881], [7.092, 7.524, 9.056], [7.346, 1.438, 9.428], [4.157, 8.642, 10.264], [9.455, 0.64, 12.051], [1.941, 2.583, 11.967], [10.721, 2.178, 9.505], [4.664, 3.311, 10.728], [8.269, 8.132, 11.958], [0.467, 1.127, 11.241], [10.222, 6.526, 12.831], [7.833, 3.779, 11.647], [7.972, 0.06, 10.904], [1.06, 3.908, 10.437], [10.246, 8.425, 12.434], [1.781, 10.169, 11.03], [6.43, 2.799, 10.906], [6.103, 8.561, 10.192], [9.154, 5.102, 10.892], [11.074, 8.943, 10.711], [8.418, 6.352, 12.328], [7.104, 9.474, 11.49], [0.144, 5.257, 11.563], [7.214, 5.094, 12.758], [3.708, 3.868, 12.252], [1.371, 6.461, 10.793], [14.01, 9.112, 11.85], [0.473, 3.941, 12.959], [0.564, 4.312, 13.847], [4.285, 4.575, 9.473], [5.777, 10.06, 12.575], [9.957, -0.656, 13.389], [1.069, 7.396, 10.67], [10.77, -0.403, 13.851], [8.949, 2.513, 12.468], [9.73, 2.979, 12.841], [2.37, 1.127, 14.036], [5.931, 10.917, 12.991], [3.821, 9.577, 12.422], [4.159, 3.978, 13.098]], "held_atoms": [0, 1, 2, 3, 4, 5, 6, 7, 8, 9, 10, 11, 12, 13, 14, 15, 16, 17, 18, 19, 20, 21, 22, 23, 24, 25, 26, 27, 28, 29, 30, 31, 32, 33, 34, 35, 36, 37, 38, 39, 40, 41, 42, 43, 44, 45, 46, 47, 48], "kicked_atoms": [100], "direction_of_the_kick": [0, 0, 1], "moves_of_over_0.2_Å_by_the_end_of_the_trial_at_4.526_eV": {"O 88": [0.1, -0.41, 0.26], "H 97": [-0.43, -0.07, 0.38], "Br 100": [-0.2, 0.35, 3.03], "H 101": [0.14, -0.58, 0.53], "H 103": [0.1, -0.4, 0.26]}}, "notes_on_the_results": {"doubts": ["At 4.526 eV, Br came clear with no moment, though it has an odd number of electrons when neutral. So it's probably an ion there, and the binding that remains, 1.11 eV (25% of the kick), includes the cost of making it neutral. As an ion, it may leave after a weaker kick."]}, "run_times": ["r²SCAN relaxation in VASP (104 atoms): 1,250 s on 32 vCPUs (Intel Xeon).", "single point in VASP (r²SCAN), 7 runs (103 to 104 atoms): 128 to 477 s each on 32 vCPUs (AMD EPYC, Intel Xeon).", "single points of a free atom or molecule in VASP, in several spin states (r²SCAN) (1 atoms): 54 s on 16 vCPUs (AMD EPYC).", "a leg of a r²SCAN trajectory in VASP, 4 runs (104 atoms): 1,452 to 4,569 s each on 32 vCPUs (AMD EPYC, Intel Xeon).", "single points in VASP (r²SCAN, r²SCAN+rVV10, PBEsol, RPBE), 2 runs (103 to 104 atoms): 340 to 556 s each on 32 vCPUs (AMD EPYC).", "single points of a free atom or molecule in VASP, in several spin states (r²SCAN, r²SCAN+rVV10, PBEsol, RPBE) (1 atoms): 83 s on 16 vCPUs (AMD EPYC).", "r²SCAN single point in VASP, with Bader's charges by critic2 (104 atoms): 160 s on 32 vCPUs (AMD EPYC).", "single points in VASP (r²SCAN, HSE06), 2 runs (103 to 104 atoms): 805 to 1,403 s each on 32 vCPUs (AMD EPYC).", "single points of a free atom or molecule in VASP, in several spin states (r²SCAN, HSE06) (1 atoms): 62 s on 16 vCPUs (Intel Xeon)."]}